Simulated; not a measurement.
{"formula": "MnTiVSe4", "space_group": "Cm", "property": "magnetic ground state among collinear orders", "method": {"name": "r²SCAN", "program": "dft", "known_error": "On insulators without a U in our tests, it told rightly whether a magnet has a net moment or is an antiferromagnet in 124 of 135, missed measured ordered moments by 0.4 μB on average, and gave an order to 9 of 22 that really have none. Its competing phases and elements may have used one too. Put on one zero, their energies agreed within 0.13 meV per atom in nine of ten, but about one magnetic run in fifty ended in another state."}, "notes": ["The moments are spins alone, and a site's is that within a sphere whose radius is about 0.4 of its atom's shortest bond."], "caution": "Some of these results are doubtful; see the notes after them.", "structure": {"cell": {"a": 13.708, "b": 3.642, "c": 6.355, "beta": 116}, "sites": [["Mn", "2a", 0, 0, 0], ["Ti", "2a", 0.259, 0, 0.294], ["V", "2a", 0.7516, 0, 0.7144], ["Se", "2a", 0.1247, 0, 0.4533], ["Se", "2a", 0.3674, 0, 0.0229], ["Se", "2a", 0.6435, 0, 0.9753], ["Se", "2a", 0.8863, 0, 0.5362]], "relaxed_in": "r²SCAN", "starting_structure": "a calculated one from the Open Quantum Materials Database"}, "values": {"magnetic_order": "antiferromagnetic", "kind_of_order_is_decided_in_this_method": true, "net_moment_μB_per_formula_unit": 0.0, "site_moments_μB": {"Mn": [4.24, -4.24], "V": [2.1, -2.1]}, "list_of_orders": [{"order": "the ground state's order (spins opposed in all of the Mn–V pairs at 3.19 Å, all of the Mn–Mn pairs at 3.69 Å, half of the Mn–V pairs at 4.85 Å, none at 4.88 Å and none of the Mn–Mn pairs at 6.35 Å)", "energy_meV_per_magnetic_atom": -53}, {"order": "spins opposed in all of the Mn–V pairs at 3.19 Å, all of the Mn–Mn pairs at 3.69 Å, half of the Mn–V pairs at 4.85 Å, none at 4.88 Å and all of the Mn–Mn pairs at 6.35 Å", "energy_meV_per_magnetic_atom": -52}, {"order": "Mn opposed to Ti and V (spins opposed in all of the Mn–V pairs at 3.19 Å, all of the Mn–Ti pairs at 3.22 Å, none of the Mn–Mn pairs at 3.69 Å, all of the Mn–V pairs at 4.85 Å, all at 4.88 Å and none of the Mn–Mn pairs at 6.35 Å) (0.3 μB on Ti)", "energy_meV_per_magnetic_atom": -43}, {"order": "parallel spins (0.7 μB on Ti)", "energy_meV_per_magnetic_atom": 0}]}, "ground_state": {"method": "r²SCAN", "program": "dft", "energy_above_hull_meV_per_atom": 0}, "notes_on_the_results": {"notes": ["By their coarse meshes of k-points, the list's energies can be several meV off.", "Spins are opposed in all of the Mn–V pairs at 3.08 Å and in all of the Mn–Mn pairs at 3.64 Å.", "This is the lowest state found from 29 collinear starts. The list's distances and energies, per Mn or V atom, are from rougher runs with fewer k-points, on the structure relaxed from parallel spins. With the two compared states relaxed and with the full k-points, this state lies 68 meV per Mn or V atom below parallel spins. The list leaves out further states, from −43 up.", "In its magnetic order, a distortion shifts atoms by up to 0.01 Å, which is averaged out in the structure that is given.", "Calculated moments can open a gap as narrow as this crystal's in one that is really a metal, as r²SCAN's do in TaSe₂, though a real gap may also be wider."]}}